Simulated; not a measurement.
{"material": "amorphous Dy₀.₇Zr₀.₃O₁.₄₁N₀.₁₆ on InSb", "family": "amorphous insulators on silicon, germanium and other cubic channels", "design": {"channel": "InSb", "host": "Dy", "guest": "Zr", "share": 0.3, "nitrogen": 0.1}, "what": "one periodic stack of amorphous Dy₀.₇Zr₀.₃O₁.₄₁N₀.₁₆ and InSb(001), with two interfaces", "formula": "Dy47In48Zr20N11O106Sb40", "method": "A stack is periodic, with two abrupt interfaces on InSb(001), and has no native oxide, interlayer, hydrogen or fixed charge. Both of the channel's faces end in In. The insulator has just enough extra anions to take the electrons of the faces' cut bonds. The insulator was melted and quenched between the faces by the learned potential PET-MAD, with every mass set to 25 u, under restraints that keep the channel whole, its back bonds free of anions, the anions apart and the film unpolarised. Then r²SCAN relaxed it for up to about eight steps at one k-point, with the channel's inner planes held, and lined up the two sides by the potentials at their atoms. The insulator's edges are medians over 6 cells of the glass alone, which PET-MAD quenched and r²SCAN relaxed. They are from PBE0 with 1/ε∞ of exact exchange, in one snapshot of PET-MAD's zero-point and 300 K vibrations. The channel's edges are HSE06's at r²SCAN's lattice, with the valence edge raised as spin–orbit coupling raises r²SCAN's. The code is our DFT code, but for the channel's lattice and spin–orbit shift and the glass's ε∞, which are VASP's.", "check_against_measurements": {"summary": "This method failed its check, against internal photoemission from one group on 12 channels and photoemission from seven groups on silicon. Between channels, a change in the insulator's conduction edge over the channel's valence edge was 0.68 eV off (root mean square), where 0.5 was allowed and predicting no change gives 0.70. A change of insulator was 0.69 eV off for electrons, against 0.64, and 0.87 for holes, against 0.92. Without silica, both were about twice as far off as predicting no change. Against internal photoemission, the conduction edges of insulators other than silica lay 0.5 eV too low on silicon, on average, and 0.5 eV too high on germanium. Barriers for holes were 0.7 eV too high on average, and Al₂O₃'s and HfO₂'s on silicon 0.9 to 2.3 eV too high. Nine of the alloy channels weren't compared, SiGe among them. The channel's gap, which the barrier for electrons subtracts, is unchecked, as are the density, the permittivity and the bonds.", "properties": {}}, "known_limit": "Where our DFT code holds a lanthanide's 4f shell in the core, it uses pslibrary's PAW files with an added f projector. That projector was set by agreement with VASP, so a repeat in VASP isn't wholly independent.", "caveats": ["The potential feels no long-range field, and it sets where the ions near the interface end up, and so the interface's dipole. Melting eight pairs again in r²SCAN moved their mean barriers by up to 0.7 eV, and the standard errors leave that out.", "A stack has a gap if r²SCAN gives it over 0.3 eV at its one k-point. The others are averaged in, and the mean is unsound if they are the majority.", "The learned potential treated Dy as Y. DFT has Dy with its 4f shell in the core, so the edges leave out any 4f levels.", "By our own rule, a cell is partly crystallised if its cations' strongest Bragg peak is over half a perfect crystal's. Glassy ones have 0.15 to 0.4 of it, and some lie between.", "The hybrid's gaps of these glasses can miss those of real films by about 2 eV either way. Silica's is 9.9 eV against a measured 8.9 (Afanas'ev and Stesmans, 2000)."], "caution": "Some of these results are doubtful; see the notes after them.", "this_stack": {"electron_barrier_ev": 3.157, "hole_barrier_ev": 1.451, "r2scan_gap_at_one_k_point_ev": 0.052}, "mean_of_all_stacks": {"electron_barrier_ev": 2.885, "hole_barrier_ev": 1.721, "percent_with_a_gap": 80.0}, "partly_crystallised": false, "strongest_bragg_peak_of_the_cations": 0.228, "mean_atom_of_the_channel_faces": {"bonds_to_insulator_anions": 1.875, "bonds_to_insulator_cations": 0.125, "bonds_along_the_face": 0.125, "share_with_under_four_bonds": 0.125}, "largest_force_left_ev_angstrom": 0.354, "quench_ps": 13.8, "structure_from_learned_potential": {"lattice_angstrom": [[13.113, 0.0, 0.0], [0.0, 13.113, 0.0], [0.0, 0.0, 34.639]], "sites_fractional": [["In", 0.0369, 0.0385, 0.4853], ["In", 0.2293, 0.2717, 0.4883], ["In", 0.9647, 0.4699, 0.4775], ["In", 0.2573, 0.7566, 0.4751], ["In", 0.5186, 0.0237, 0.4566], ["In", 0.7224, 0.2194, 0.4547], ["In", 0.4605, 0.4502, 0.4776], ["In", 0.7827, 0.7714, 0.4933], ["Sb", 0.1151, 0.3747, 0.4292], ["Sb", 0.3599, 0.1454, 0.4274], ["Sb", 0.1149, 0.8784, 0.4318], ["Sb", 0.3818, 0.6215, 0.4303], ["Sb", 0.6127, 0.3819, 0.4245], ["Sb", 0.8892, 0.1131, 0.4266], ["Sb", 0.637, 0.8624, 0.43], ["Sb", 0.8672, 0.6303, 0.4338], ["In", 0.9997, 0.2491, 0.3783], ["In", 0.2489, 0.0015, 0.3815], ["In", 0.995, 0.7471, 0.3813], ["In", 0.2495, 0.5012, 0.381], ["In", 0.4949, 0.2467, 0.3773], ["In", 0.748, 0.9933, 0.3793], ["In", 0.5041, 0.7525, 0.3796], ["In", 0.7529, 0.5096, 0.3799], ["Sb", 0.125, 0.125, 0.3312], ["Sb", 0.375, 0.375, 0.3312], ["Sb", 0.125, 0.625, 0.3312], ["Sb", 0.375, 0.875, 0.3312], ["Sb", 0.625, 0.125, 0.3312], ["Sb", 0.875, 0.375, 0.3312], ["Sb", 0.625, 0.625, 0.3312], ["Sb", 0.875, 0.875, 0.3312], ["In", 0.0, 0.0, 0.2839], ["In", 0.25, 0.25, 0.2839], ["In", 0.0, 0.5, 0.2839], ["In", 0.25, 0.75, 0.2839], ["In", 0.5, 0.0, 0.2839], ["In", 0.75, 0.25, 0.2839], ["In", 0.5, 0.5, 0.2839], ["In", 0.75, 0.75, 0.2839], ["Sb", 0.125, 0.375, 0.2366], ["Sb", 0.375, 0.125, 0.2366], ["Sb", 0.125, 0.875, 0.2366], ["Sb", 0.375, 0.625, 0.2366], ["Sb", 0.625, 0.375, 0.2366], ["Sb", 0.875, 0.125, 0.2366], ["Sb", 0.625, 0.875, 0.2366], ["Sb", 0.875, 0.625, 0.2366], ["In", 0.0, 0.25, 0.1893], ["In", 0.25, 0.0, 0.1893], ["In", 0.0, 0.75, 0.1893], ["In", 0.25, 0.5, 0.1893], ["In", 0.5, 0.25, 0.1893], ["In", 0.75, 0.0, 0.1893], ["In", 0.5, 0.75, 0.1893], ["In", 0.75, 0.5, 0.1893], ["Sb", 0.125, 0.125, 0.142], ["Sb", 0.375, 0.375, 0.142], ["Sb", 0.125, 0.625, 0.142], ["Sb", 0.375, 0.875, 0.142], ["Sb", 0.625, 0.125, 0.142], ["Sb", 0.875, 0.375, 0.142], ["Sb", 0.625, 0.625, 0.142], ["Sb", 0.875, 0.875, 0.142], ["In", 0.0038, 0.9988, 0.094], ["In", 0.2571, 0.2474, 0.094], ["In", 0.9938, 0.508, 0.0953], ["In", 0.2524, 0.7479, 0.0928], ["In", 0.4981, 0.0035, 0.0924], ["In", 0.7528, 0.2477, 0.0937], ["In", 0.5109, 0.4893, 0.0933], ["In", 0.7472, 0.7515, 0.0955], ["Sb", 0.1247, 0.3786, 0.051], ["Sb", 0.377, 0.1301, 0.0412], ["Sb", 0.1538, 0.9029, 0.0495], ["Sb", 0.3832, 0.614, 0.0463], ["Sb", 0.6484, 0.3802, 0.0436], ["Sb", 0.8809, 0.1264, 0.0444], ["Sb", 0.6228, 0.8706, 0.0468], ["Sb", 0.8871, 0.6471, 0.0481], ["In", 0.0349, 0.2357, 0.0001], ["In", 0.1947, 0.0917, 0.9927], ["In", 0.0141, 0.7949, 0.0063], ["In", 0.2522, 0.4893, 0.0002], ["In", 0.5441, 0.2208, 0.0013], ["In", 0.7915, 0.956, 0.0047], ["In", 0.4813, 0.7525, 0.9954], ["In", 0.7786, 0.5194, 0.9961], ["Dy", 0.9338, 0.7213, 0.7381], ["O", 0.1899, 0.5982, 0.8296], ["O", 0.8315, 0.662, 0.5357], ["O", 0.9568, 0.0737, 0.5336], ["N", 0.5629, 0.3568, 0.8725], ["O", 0.0386, 0.5584, 0.5183], ["O", 0.2297, 0.9782, 0.9524], ["O", 0.2184, 0.9976, 0.5722], ["Zr", 0.5315, 0.2042, 0.8889], ["Dy", 0.875, 0.934, 0.9073], ["Zr", 0.2434, 0.6125, 0.623], ["O", 0.7015, 0.6043, 0.8121], ["O", 0.7982, 0.1889, 0.8288], ["N", 0.1312, 0.9415, 0.8106], ["N", 0.9167, 0.9492, 0.7612], ["Zr", 0.0385, 0.6287, 0.8262], ["O", 0.6387, 0.5218, 0.9592], ["O", 0.2598, 0.1807, 0.9433], ["O", 0.5477, 0.0623, 0.5852], ["O", 0.8049, 0.7771, 0.9058], ["O", 0.3804, 0.1881, 0.8684], ["N", 0.0882, 0.2195, 0.8679], ["Dy", 0.6494, 0.2947, 0.8046], ["Dy", 0.1486, 0.0798, 0.6199], ["O", 0.4056, 0.9064, 0.5873], ["O", 0.1223, 0.3289, 0.687], ["O", 0.5878, 0.2721, 0.9448], ["O", 0.7753, 0.1087, 0.6074], ["Zr", 0.3082, 0.0372, 0.7169], ["O", 0.6018, 0.8847, 0.6209], ["O", 0.2739, 0.1863, 0.7039], ["Dy", 0.6829, 0.0327, 0.8394], ["O", 0.4631, 0.6185, 0.6774], ["O", 0.6061, 0.2633, 0.7433], ["O", 0.1798, 0.1128, 0.4982], ["Dy", 0.741, 0.7361, 0.5787], ["O", 0.4394, 0.2726, 0.7963], ["O", 0.4449, 0.8319, 0.6694], ["O", 0.3567, 0.3987, 0.7038], ["Dy", 0.9092, 0.4594, 0.74], ["Dy", 0.8805, 0.157, 0.6554], ["O", 0.2818, 0.6299, 0.7435], ["Dy", 0.6269, 0.1752, 0.6229], ["O", 0.2814, 0.791, 0.7956], ["O", 0.7647, 0.5244, 0.5957], ["Dy", 0.6971, 0.669, 0.9293], ["O", 0.4412, 0.0616, 0.7512], ["Dy", 0.7541, 0.8793, 0.6579], ["O", 0.9988, 0.8446, 0.8774], ["Dy", 0.9856, 0.7831, 0.6326], ["Dy", 0.754, 0.7533, 0.8391], ["Zr", 0.5032, 0.8103, 0.89], ["Zr", 0.6576, 0.4034, 0.9218], ["O", 0.1594, 0.7707, 0.613], ["O", 0.5362, 0.4865, 0.5284], ["Zr", 0.9822, 0.894, 0.8202], ["O", 0.7, 0.7067, 0.6448], ["Dy", 0.9338, 0.4387, 0.9208], ["Dy", 0.5278, 0.7182, 0.6314], ["O", 0.8923, 0.6509, 0.8513], ["O", 0.1563, 0.3343, 0.5419], ["O", 0.7186, 0.1903, 0.6829], ["O", 0.0514, 0.5658, 0.8909], ["O", 0.8185, 0.9209, 0.8437], ["O", 0.3986, 0.976, 0.8239], ["O", 0.0932, 0.7554, 0.9557], ["Dy", 0.5579, 0.9031, 0.5544], ["O", 0.2483, 0.1451, 0.7923], ["Dy", 0.7935, 0.571, 0.6567], ["N", 0.8553, 0.8529, 0.6045], ["O", 0.5991, 0.2727, 0.5707], ["O", 0.238, 0.4625, 0.9437], ["O", 0.9116, 0.3875, 0.5257], ["Dy", 0.3455, 0.6293, 0.8025], ["O", 0.7805, 0.3922, 0.7801], ["O", 0.2188, 0.3969, 0.8651], ["O", 0.3637, 0.6975, 0.6014], ["O", 0.9377, 0.6149, 0.6333], ["O", 0.5618, 0.1476, 0.8319], ["Zr", 0.9291, 0.1991, 0.8648], ["O", 0.4588, 0.0063, 0.5142], ["N", 0.037, 0.7586, 0.7908], ["Dy", 0.6064, 0.095, 0.7228], ["O", 0.4001, 0.5408, 0.8597], ["O", 0.3268, 0.7708, 0.9819], ["O", 0.6723, 0.9315, 0.7132], ["O", 0.1158, 0.5598, 0.5948], ["O", 0.5693, 0.4567, 0.794], ["Dy", 0.4606, 0.3848, 0.7521], ["O", 0.5302, 0.5422, 0.6072], ["Dy", 0.0034, 0.2762, 0.5629], ["Dy", 0.6323, 0.4354, 0.5783], ["N", 0.7275, 0.8775, 0.5346], ["Zr", 0.7536, 0.9089, 0.7607], ["Zr", 0.2348, 0.8216, 0.9439], ["O", 0.0284, 0.2144, 0.7919], ["O", 0.3548, 0.1852, 0.5387], ["O", 0.3054, 0.9997, 0.66], ["O", 0.5921, 0.9264, 0.8814], ["Dy", 0.9238, 0.5321, 0.5669], ["Zr", 0.1653, 0.847, 0.7652], ["Zr", 0.3234, 0.0637, 0.9131], ["Dy", 0.8372, 0.9912, 0.5668], ["O", 0.3707, 0.9008, 0.9071], ["O", 0.4319, 0.7679, 0.841], ["O", 0.3294, 0.3954, 0.5062], ["O", 0.8258, 0.3996, 0.6867], ["Dy", 0.4738, 0.853, 0.7881], ["O", 0.8655, 0.0052, 0.6742], ["O", 0.3068, 0.8695, 0.7266], ["Zr", 0.688, 0.3399, 0.6978], ["O", 0.618, 0.1347, 0.4846], ["Dy", 0.3739, 0.3806, 0.84], ["Zr", 0.2684, 0.3087, 0.6659], ["N", 0.8623, 0.58, 0.9494], ["O", 0.9088, 0.8775, 0.9752], ["Dy", 0.8282, 0.4933, 0.8299], ["N", 0.9818, 0.5063, 0.7988], ["Dy", 0.0532, 0.4682, 0.6492], ["O", 0.2578, 0.6926, 0.673], ["Dy", 0.7544, 0.1687, 0.9457], ["Dy", 0.8928, 0.1185, 0.7766], ["Dy", 0.2751, 0.8744, 0.8496], ["O", 0.9773, 0.1333, 0.7157], ["O", 0.9707, 0.3916, 0.6034], ["O", 0.9726, 0.061, 0.8348], ["O", 0.6612, 0.1173, 0.8984], ["Dy", 0.2097, 0.8505, 0.6697], ["O", 0.1516, 0.3649, 0.7655], ["Zr", 0.3988, 0.1249, 0.8084], ["O", 0.5608, 0.7312, 0.5657], ["O", 0.1594, 0.0117, 0.7292], ["Zr", 0.9889, 0.9667, 0.7059], ["O", 0.4687, 0.0946, 0.9296], ["O", 0.3907, 0.3383, 0.6291], ["O", 0.6369, 0.8872, 0.8015], ["O", 0.2275, 0.0349, 0.8696], ["O", 0.8118, 0.5916, 0.7246], ["N", 0.4897, 0.6953, 0.7597], ["O", 0.792, 0.3382, 0.9355], ["Dy", 0.4397, 0.6034, 0.5563], ["Dy", 0.1748, 0.3022, 0.9154], ["Dy", 0.1871, 0.5185, 0.5363], ["O", 0.2435, 0.7401, 0.8952], ["Dy", 0.1252, 0.2164, 0.7378], ["O", 0.2826, 0.8874, 0.5095], ["O", 0.2208, 0.233, 0.6169], ["Dy", 0.5739, 0.5406, 0.849], ["O", 0.2752, 0.6724, 0.5278], ["Zr", 0.468, 0.9597, 0.6371], ["Zr", 0.2965, 0.0364, 0.5258], ["O", 0.6422, 0.1029, 0.9889], ["O", 0.0335, 0.3292, 0.9506], ["O", 0.8889, 0.1196, 0.9109], ["O", 0.5901, 0.4608, 0.7122], ["O", 0.2222, 0.4834, 0.6575], ["O", 0.6132, 0.6964, 0.8758], ["N", 0.5649, 0.7907, 0.9474], ["Dy", 0.5225, 0.1614, 0.5359], ["Dy", 0.5919, 0.985, 0.9426], ["O", 0.7245, 0.065, 0.7726], ["O", 0.0733, 0.9486, 0.6518], ["O", 0.0048, 0.1598, 0.6125], ["O", 0.7189, 0.5055, 0.8834], ["O", 0.6208, 0.3534, 0.6458], ["O", 0.9218, 0.3644, 0.8632], ["Dy", 0.3128, 0.3238, 0.574], ["Dy", 0.6386, 0.5896, 0.7549], ["Zr", 0.3861, 0.7109, 0.7125], ["Dy", 0.479, 0.4583, 0.6587], ["Dy", 0.2721, 0.8186, 0.5693], ["Dy", 0.2057, 0.4883, 0.7284], ["O", 0.7561, 0.9893, 0.9474], ["O", 0.8938, 0.8112, 0.6876], ["O", 0.038, 0.5324, 0.71], ["O", 0.3456, 0.4624, 0.7862], ["O", 0.5281, 0.0818, 0.6666], ["Dy", 0.0841, 0.3665, 0.8217], ["O", 0.313, 0.5026, 0.5803], ["Zr", 0.1316, 0.1013, 0.8301], ["O", 0.8003, 0.767, 0.7747], ["Dy", 0.2294, 0.5656, 0.8893], ["Dy", 0.9596, 0.6983, 0.9139], ["O", 0.0822, 0.8213, 0.7134]]}, "structure_after_r2scan": {"lattice_angstrom": [[13.113, 0.0, 0.0], [0.0, 13.113, 0.0], [0.0, 0.0, 34.639]], "sites_fractional": [["In", 0.0482, 0.0205, 0.4844], ["In", 0.2375, 0.2708, 0.4879], ["In", 0.974, 0.4649, 0.4822], ["In", 0.2596, 0.7597, 0.4757], ["In", 0.5115, 0.0179, 0.4572], ["In", 0.7242, 0.2133, 0.4553], ["In", 0.4771, 0.4496, 0.478], ["In", 0.7754, 0.7617, 0.4923], ["Sb", 0.1182, 0.3735, 0.4295], ["Sb", 0.3588, 0.1415, 0.4253], ["Sb", 0.1211, 0.8725, 0.4289], ["Sb", 0.3832, 0.6187, 0.4317], ["Sb", 0.6206, 0.3776, 0.4233], ["Sb", 0.893, 0.1106, 0.4278], ["Sb", 0.6336, 0.8623, 0.4286], ["Sb", 0.8724, 0.6253, 0.4342], ["In", 0.9991, 0.2493, 0.3792], ["In", 0.2483, 0.9985, 0.3802], ["In", 0.9935, 0.7442, 0.3812], ["In", 0.249, 0.5013, 0.3821], ["In", 0.4952, 0.2464, 0.3775], ["In", 0.7507, 0.9952, 0.3801], ["In", 0.5004, 0.7468, 0.3801], ["In", 0.756, 0.5101, 0.3801], ["Sb", 0.125, 0.125, 0.3312], ["Sb", 0.375, 0.375, 0.3312], ["Sb", 0.125, 0.625, 0.3312], ["Sb", 0.375, 0.875, 0.3312], ["Sb", 0.625, 0.125, 0.3312], ["Sb", 0.875, 0.375, 0.3312], ["Sb", 0.625, 0.625, 0.3312], ["Sb", 0.875, 0.875, 0.3312], ["In", 0.0, 0.0, 0.2839], ["In", 0.25, 0.25, 0.2839], ["In", 0.0, 0.5, 0.2839], ["In", 0.25, 0.75, 0.2839], ["In", 0.5, 0.0, 0.2839], ["In", 0.75, 0.25, 0.2839], ["In", 0.5, 0.5, 0.2839], ["In", 0.75, 0.75, 0.2839], ["Sb", 0.125, 0.375, 0.2366], ["Sb", 0.375, 0.125, 0.2366], ["Sb", 0.125, 0.875, 0.2366], ["Sb", 0.375, 0.625, 0.2366], ["Sb", 0.625, 0.375, 0.2366], ["Sb", 0.875, 0.125, 0.2366], ["Sb", 0.625, 0.875, 0.2366], ["Sb", 0.875, 0.625, 0.2366], ["In", 0.0, 0.25, 0.1893], ["In", 0.25, 0.0, 0.1893], ["In", 0.0, 0.75, 0.1893], ["In", 0.25, 0.5, 0.1893], ["In", 0.5, 0.25, 0.1893], ["In", 0.75, 0.0, 0.1893], ["In", 0.5, 0.75, 0.1893], ["In", 0.75, 0.5, 0.1893], ["Sb", 0.125, 0.125, 0.142], ["Sb", 0.375, 0.375, 0.142], ["Sb", 0.125, 0.625, 0.142], ["Sb", 0.375, 0.875, 0.142], ["Sb", 0.625, 0.125, 0.142], ["Sb", 0.875, 0.375, 0.142], ["Sb", 0.625, 0.625, 0.142], ["Sb", 0.875, 0.875, 0.142], ["In", 0.0042, 0.9979, 0.0932], ["In", 0.2553, 0.2483, 0.0933], ["In", 0.9954, 0.5061, 0.0947], ["In", 0.2517, 0.7475, 0.0924], ["In", 0.4995, 0.0021, 0.0917], ["In", 0.7527, 0.2465, 0.093], ["In", 0.5087, 0.4907, 0.0928], ["In", 0.7468, 0.7514, 0.0948], ["Sb", 0.1183, 0.3731, 0.0489], ["Sb", 0.3708, 0.1242, 0.0408], ["Sb", 0.1516, 0.899, 0.0472], ["Sb", 0.3766, 0.6096, 0.0445], ["Sb", 0.6419, 0.3755, 0.0428], ["Sb", 0.8762, 0.1205, 0.043], ["Sb", 0.6178, 0.8641, 0.0452], ["Sb", 0.8855, 0.6424, 0.0463], ["In", 0.0307, 0.2263, 0.9983], ["In", 0.1893, 0.0818, 0.9902], ["In", 0.0106, 0.7889, 0.0037], ["In", 0.243, 0.4864, 0.9976], ["In", 0.5346, 0.2174, 0.9991], ["In", 0.7871, 0.9484, 0.0032], ["In", 0.4736, 0.7436, 0.9926], ["In", 0.7699, 0.5103, 0.9953], ["Dy", 0.9244, 0.7099, 0.7361], ["O", 0.1821, 0.5901, 0.8269], ["O", 0.808, 0.6462, 0.5318], ["O", 0.9543, 0.0137, 0.5288], ["N", 0.5613, 0.3525, 0.8692], ["O", 0.0275, 0.5688, 0.5219], ["O", 0.2191, 0.97, 0.9482], ["O", 0.2064, 0.0065, 0.5755], ["Zr", 0.5227, 0.2017, 0.8876], ["Dy", 0.8691, 0.9276, 0.9069], ["Zr", 0.2551, 0.6182, 0.6307], ["O", 0.6934, 0.5999, 0.8119], ["O", 0.7906, 0.1815, 0.8294], ["N", 0.1239, 0.9323, 0.8072], ["N", 0.9043, 0.9534, 0.7611], ["Zr", 0.0298, 0.6207, 0.8252], ["O", 0.6307, 0.5163, 0.9585], ["O", 0.251, 0.172, 0.9409], ["O", 0.5515, 0.0661, 0.5788], ["O", 0.7986, 0.77, 0.9049], ["O", 0.3729, 0.1891, 0.8658], ["N", 0.0842, 0.212, 0.8643], ["Dy", 0.6394, 0.2904, 0.8041], ["Dy", 0.1454, 0.0905, 0.6243], ["O", 0.3914, 0.9199, 0.5873], ["O", 0.104, 0.3479, 0.6887], ["O", 0.5724, 0.2721, 0.9428], ["O", 0.7666, 0.0932, 0.6058], ["Zr", 0.286, 0.0477, 0.7219], ["O", 0.5808, 0.8842, 0.6225], ["O", 0.2416, 0.1856, 0.6935], ["Dy", 0.6766, 0.0293, 0.8394], ["O", 0.4135, 0.613, 0.6715], ["O", 0.6007, 0.2629, 0.7405], ["O", 0.1794, 0.1128, 0.4981], ["Dy", 0.7214, 0.7168, 0.5779], ["O", 0.4349, 0.2692, 0.7946], ["O", 0.4255, 0.8294, 0.6715], ["O", 0.3466, 0.387, 0.7039], ["Dy", 0.8891, 0.4575, 0.7395], ["Dy", 0.8685, 0.1377, 0.6534], ["O", 0.2629, 0.6342, 0.7447], ["Dy", 0.6225, 0.1711, 0.6195], ["O", 0.2821, 0.788, 0.7934], ["O", 0.753, 0.5361, 0.5976], ["Dy", 0.6882, 0.6626, 0.9277], ["O", 0.4328, 0.0704, 0.7478], ["Dy", 0.7381, 0.8689, 0.6568], ["O", 0.9912, 0.8388, 0.8758], ["Dy", 0.972, 0.7845, 0.6305], ["Dy", 0.7463, 0.7494, 0.8383], ["Zr", 0.4975, 0.8062, 0.8889], ["Zr", 0.6498, 0.399, 0.921], ["O", 0.1464, 0.7881, 0.6135], ["O", 0.5417, 0.4972, 0.5289], ["Zr", 0.9723, 0.8894, 0.8192], ["O", 0.6795, 0.7036, 0.6441], ["Dy", 0.9282, 0.4288, 0.9204], ["Dy", 0.513, 0.7183, 0.6323], ["O", 0.8846, 0.645, 0.8509], ["O", 0.1672, 0.3571, 0.5365], ["O", 0.712, 0.1894, 0.6789], ["O", 0.0434, 0.5565, 0.889], ["O", 0.8132, 0.9186, 0.8438], ["O", 0.3982, 0.9708, 0.8206], ["O", 0.086, 0.7461, 0.9529], ["Dy", 0.547, 0.9069, 0.5574], ["O", 0.2468, 0.1284, 0.7837], ["Dy", 0.7985, 0.5947, 0.661], ["N", 0.835, 0.8403, 0.6006], ["O", 0.5953, 0.2753, 0.5676], ["O", 0.23, 0.4551, 0.9412], ["O", 0.9229, 0.3817, 0.5291], ["Dy", 0.339, 0.6272, 0.8025], ["O", 0.7713, 0.3879, 0.7815], ["O", 0.2115, 0.3919, 0.8625], ["O", 0.3567, 0.7065, 0.6006], ["O", 0.9343, 0.6202, 0.6248], ["O", 0.5537, 0.1434, 0.8307], ["Zr", 0.925, 0.1917, 0.864], ["O", 0.451, 0.0037, 0.5132], ["N", 0.0258, 0.7513, 0.79], ["Dy", 0.5981, 0.0949, 0.7207], ["O", 0.3919, 0.5344, 0.8573], ["O", 0.3207, 0.7572, 0.9753], ["O", 0.6635, 0.9283, 0.7124], ["O", 0.1293, 0.5776, 0.601], ["O", 0.5603, 0.454, 0.7924], ["Dy", 0.4589, 0.3776, 0.7497], ["O", 0.5191, 0.5447, 0.6077], ["Dy", 0.0308, 0.2923, 0.5723], ["Dy", 0.6255, 0.438, 0.5812], ["N", 0.715, 0.8662, 0.5324], ["Zr", 0.7456, 0.9077, 0.7603], ["Zr", 0.2263, 0.8132, 0.9396], ["O", 0.0183, 0.213, 0.7897], ["O", 0.3482, 0.1806, 0.5418], ["O", 0.2959, 0.005, 0.6621], ["O", 0.5865, 0.9222, 0.8805], ["Dy", 0.9065, 0.5319, 0.568], ["Zr", 0.1541, 0.8275, 0.766], ["Zr", 0.3153, 0.0576, 0.9098], ["Dy", 0.8257, 0.9781, 0.5635], ["O", 0.3623, 0.8964, 0.9039], ["O", 0.4281, 0.7607, 0.8393], ["O", 0.3637, 0.3649, 0.5036], ["O", 0.8078, 0.41, 0.6851], ["Dy", 0.4734, 0.8454, 0.788], ["O", 0.8624, 0.9826, 0.6738], ["O", 0.2795, 0.8868, 0.7271], ["Zr", 0.677, 0.3399, 0.6932], ["O", 0.6107, 0.1324, 0.4811], ["Dy", 0.3651, 0.3768, 0.8371], ["Zr", 0.2471, 0.319, 0.6628], ["N", 0.8559, 0.5717, 0.9493], ["O", 0.905, 0.8729, 0.9729], ["Dy", 0.8208, 0.4884, 0.8307], ["N", 0.9716, 0.5016, 0.7972], ["Dy", 0.0488, 0.4936, 0.6524], ["O", 0.2316, 0.7054, 0.6761], ["Dy", 0.748, 0.1625, 0.9439], ["Dy", 0.8776, 0.1207, 0.7767], ["Dy", 0.2713, 0.872, 0.8467], ["O", 0.9505, 0.1421, 0.7145], ["O", 0.9785, 0.4102, 0.6061], ["O", 0.9684, 0.057, 0.8318], ["O", 0.652, 0.1137, 0.8977], ["Dy", 0.1909, 0.8641, 0.6698], ["O", 0.1514, 0.3562, 0.7672], ["Zr", 0.396, 0.1203, 0.8066], ["O", 0.5488, 0.7326, 0.5673], ["O", 0.1309, 0.0386, 0.727], ["Zr", 0.9873, 0.9793, 0.7097], ["O", 0.4592, 0.0899, 0.9271], ["O", 0.3767, 0.3331, 0.6291], ["O", 0.6328, 0.8807, 0.802], ["O", 0.2264, 0.0345, 0.8634], ["O", 0.7882, 0.5879, 0.7282], ["N", 0.4783, 0.6912, 0.7551], ["O", 0.7837, 0.3332, 0.935], ["Dy", 0.4343, 0.6066, 0.5557], ["Dy", 0.169, 0.2938, 0.9127], ["Dy", 0.1765, 0.5373, 0.5438], ["O", 0.2337, 0.7352, 0.8902], ["Dy", 0.1023, 0.2214, 0.7331], ["O", 0.2656, 0.8908, 0.5108], ["O", 0.1883, 0.2623, 0.6099], ["Dy", 0.5671, 0.5348, 0.8484], ["O", 0.2712, 0.6763, 0.5276], ["Zr", 0.4468, 0.9596, 0.6407], ["Zr", 0.2907, 0.037, 0.5302], ["O", 0.6333, 0.1011, 0.9861], ["O", 0.0271, 0.3171, 0.9476], ["O", 0.8828, 0.1114, 0.9096], ["O", 0.5752, 0.4596, 0.709], ["O", 0.2209, 0.4871, 0.6617], ["O", 0.6052, 0.6922, 0.8744], ["N", 0.5578, 0.7858, 0.9454], ["Dy", 0.5159, 0.1674, 0.5328], ["Dy", 0.5837, 0.9813, 0.9415], ["O", 0.7106, 0.0631, 0.7719], ["O", 0.063, 0.9658, 0.6527], ["O", 0.9974, 0.1625, 0.6122], ["O", 0.7105, 0.5069, 0.8845], ["O", 0.6063, 0.3518, 0.642], ["O", 0.9142, 0.3575, 0.8628], ["Dy", 0.3138, 0.3315, 0.5714], ["Dy", 0.6289, 0.5826, 0.7547], ["Zr", 0.3669, 0.7131, 0.7127], ["Dy", 0.464, 0.4543, 0.6575], ["Dy", 0.2592, 0.8222, 0.5712], ["Dy", 0.2183, 0.476, 0.7337], ["O", 0.7481, 0.9839, 0.9465], ["O", 0.8623, 0.761, 0.6799], ["O", 0.9942, 0.5606, 0.7079], ["O", 0.3398, 0.4614, 0.7817], ["O", 0.5238, 0.0799, 0.663], ["Dy", 0.0742, 0.3612, 0.821], ["O", 0.3162, 0.5027, 0.5792], ["Zr", 0.1245, 0.096, 0.8244], ["O", 0.7971, 0.7681, 0.775], ["Dy", 0.2199, 0.5584, 0.8872], ["Dy", 0.9526, 0.6915, 0.9117], ["O", 0.0616, 0.8312, 0.7133]]}, "definitions": "The barrier for holes is the channel's valence edge less the insulator's, and that for electrons is the insulator's conduction edge less the channel's. By our own rule, the glass's valence edge passes over one filled level for every 20 anions, which in oxides usually puts it 0.2 to 0.7 eV under the highest, and with nitrogen can put it further. Its conduction edge passes over up to as many empty levels that are spread over fewer than ten atoms.", "notes_on_the_results": {"caveats": ["The channel has next to no gap in this calculation, and any that the real one has would lower the barrier for electrons."]}, "run_times": ["r²SCAN and HSE06 on the channel's crystal in our DFT code (8 atoms): 59 s on 16 vCPUs (AMD EPYC).", "melt, quench and vibrations of the glass with PET-MAD, 6 runs (103 atoms): 1,175 to 1,328 s each on 4 vCPUs (Intel Xeon).", "r²SCAN relaxation of the glass in our DFT code, 6 runs (103 atoms): 231 to 883 s each on 16 vCPUs (AMD EPYC, Intel Xeon).", "levels of the glass in our DFT code, once with HSE06 and twice with dielectric-dependent PBE0, 6 runs (103 atoms): 333 to 841 s each on 16 vCPUs (AMD EPYC, Intel Xeon).", "melt and quench of the insulator on the channel with PET-MAD, 10 runs (272 atoms): 705 to 1,383 s each on 16 vCPUs (AMD EPYC, Intel Xeon).", "r²SCAN relaxation of the stack in our DFT code, 10 runs (272 atoms): 564 to 2,180 s each on 16 vCPUs (Intel Xeon)."]}